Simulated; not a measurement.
{"material": "amorphous SiO₂/largely crystalline HfO₂ with an oxide layer of Ac", "family": "dipole layers between amorphous silica and largely crystalline hafnia", "design": {"dopant": "Ac", "codopant": null, "share": 50}, "added_cations_1e14_per_cm2": {"Ac": 7.26}, "method": "Learned potentials made this structure. NEP89 quenched the two films, and PET-MAD relaxed them, and then, with every mass set to 25 u, melted the middle of the stack at 5000 K, held it at 3200 K for 4.5 ps, cooled it to 1400 K in 9 ps and then to 100 K, and relaxed it. r²SCAN at 500 eV (PAW, Γ point, dipole correction) then relaxed it for up to 12 steps, towards 0.12 eV/Å. Atoms tagged 0 stayed where the potentials put them, and those tagged 2 moved as one body. The undoped stacks' and crystalline oxides' values were calculated beforehand in the DFT code, with the same PAW files. A threshold shift is the vacuum step of a blank, which is the same stack with a layer of HfO₂, less this stack's.", "check_against_measurements": "This method missed its check: for six elements, differences between mean shifts were 0.32 V off, where 0.25 was allowed and predicting no change gives 0.44. That supports a large change's direction, and not its size. The other quantities are unchecked. No measured shift was compared for Ac.", "limits": "There is no silicon channel, gate metal or fixed charge, and the layer was put at the interface by hand. The potentials have no explicit long-range electrostatics. PET-MAD's energies favour large dipoles more than r²SCAN's do, so it probably exaggerates differences between layers. The slab's free faces can set its gap. The melt's height is fixed by an assumed volume for each oxide, which the added thickness mostly repeats.", "note": "This is one small glass. Its step scatters from glass to glass by 0.6 to 1.2 V, depending on the layer, so only the mean of many is a prediction. A state's shares are as the DFT code divides it among the atoms, and another division would give other shares.", "zero_of_the_shifts": "The blank only adds HfO₂ to HfO₂, which should shift nothing, yet its vacuum step lies 0.26 ± 0.05 V from that of the stack with no layer, for an unknown cause. So the zero of these shifts is unsure by about that much, and those from the blank were mostly more negative than the measured ones.", "threshold_shift_of_all_cells_V": {"mean": -0.705, "standard_error": 0.076, "cells": 128, "mean_from_the_stack_with_no_layer": -0.44}, "r2SCAN": {"vacuum_step_hafnia_less_silica_eV": -0.608, "slab_gap_eV": 3.888, "highest_filled_state_shares": {"Si": 0.0, "O": 0.95, "Hf": 0.03, "Ac": 0.02}, "lowest_empty_state_shares": {"Si": 0.0, "O": 0.41, "Hf": 0.57, "Ac": 0.02}, "threshold_shift_V": -1.475, "largest_force_left_eV_per_angstrom": 0.104, "dopants": {"Ac": {"effective_coordination_number": 5.7, "oxygen_bond_angstrom": 2.57, "share_of_its_oxygens_on_Si": 0.49, "share_of_its_oxygens_on_Hf": 0.59}}, "Si_O_Si_bridges": 40, "oxygens_on_one_Si": 16, "O_O_bonds": 0}, "structure_from_the_learned_potentials": {"cell_angstrom": [10.5, 10.5, 30.0], "elements": "Si Si Si O O Si O Si O O O O O Si O Si O Si O O O Si O O Si O O O O O Si Si Si O Si Si O Si O O O O Si O Si O O O O O Si Si O O O Si Si O O O Si O O Si O O O O O O O O Hf O O O Hf O O O O O O O O O O O Hf Hf O O O O Hf O Hf Hf Hf Hf Hf O O O O Hf O Hf O Hf Hf O O O O Hf O O Hf O Hf Hf Hf O O Hf Hf O Hf Hf O O O O Hf O O O O O O O O O Ac O Ac Ac O O O Ac O O Ac O O O Ac O Ac O Ac O", "tags": "10000010011110101010001000001111110011000001101000111111111011110110100012221221221222211111122111212121121212221121112221122111221221211122122111111111111111111111", "positions_angstrom": [[3.61, 7.024, 13.528], [4.351, 6.326, 8.842], [2.448, 8.462, 7.993], [2.838, 4.144, 6.153], [7.627, 9.33, 5.295], [5.653, 1.527, 7.742], [5.167, 0.805, 9.087], [7.677, 0.293, 5.99], [6.146, 0.677, 6.423], [6.244, 6.057, 16.315], [6.734, 4.414, 14.522], [4.03, 6.2, 10.414], [4.171, 8.291, 12.658], [7.079, 5.138, 6.095], [8.855, 10.318, 12.192], [1.261, 4.443, 6.403], [2.215, 4.262, 10.496], [0.442, 7.311, 6.344], [4.996, 9.089, 10.376], [1.574, 8.473, 6.61], [0.241, 3.421, 5.602], [9.214, 2.897, 5.918], [3.415, 4.666, 18.371], [8.537, 1.519, 5.259], [8.112, 7.9, 5.925], [5.745, 7.101, 8.684], [7.882, 7.853, 7.546], [10.353, 6.924, 7.794], [10.107, 3.685, 10.074], [0.501, 0.226, 10.604], [9.907, 7.024, 9.371], [9.586, 0.818, 11.205], [5.428, 5.111, 15.258], [0.49, 6.08, 10.075], [7.291, 6.694, 8.535], [4.309, 4.074, 6.831], [6.799, 8.152, 12.168], [3.181, 8.857, 15.914], [3.362, 9.729, 8.341], [4.557, 2.524, 7.144], [8.149, 4.062, 5.534], [8.451, 0.153, 7.407], [8.473, 1.536, 8.276], [9.814, 8.41, 10.202], [4.075, 10.23, 9.691], [7.405, 5.312, 7.687], [1.626, 8.495, 9.4], [3.285, 7.091, 7.907], [7.002, 2.208, 8.346], [9.685, 7.836, 5.491], [5.511, 9.028, 11.948], [9.305, 3.632, 11.507], [8.347, 6.498, 9.734], [2.827, 5.895, 12.649], [9.848, 2.187, 12.058], [0.736, 9.11, 10.612], [1.135, 0.52, 16.002], [8.716, 1.168, 9.84], [5.458, 0.056, 12.498], [4.376, 4.826, 8.266], [3.382, 5.014, 11.358], [2.723, 7.806, 14.676], [4.542, 3.963, 11.745], [0.865, 4.569, 9.634], [0.984, 4.418, 8.022], [1.205, 8.776, 12.116], [4.155, 8.119, 16.97], [9.368, 2.627, 7.516], [4.001, 10.089, 15.261], [7.318, 6.586, 5.361], [1.026, 5.926, 5.765], [5.529, 4.662, 5.906], [9.168, 9.718, 20.119], [3.78, 6.35, 22.919], [6.267, 1.104, 24.678], [3.78, 9.849, 22.92], [6.837, 2.592, 20.574], [6.309, 6.35, 22.721], [1.062, 6.346, 22.742], [7.616, 0.669, 20.757], [6.266, 4.601, 24.675], [3.468, 1.096, 24.739], [5.293, 10.077, 18.681], [8.707, 8.098, 24.741], [1.022, 4.596, 24.698], [6.267, 8.106, 24.671], [9.036, 2.843, 22.926], [10.297, 5.689, 16.065], [5.989, 9.932, 20.537], [10.483, 7.478, 17.39], [5.521, 6.768, 18.883], [5.521, 2.733, 19.072], [0.831, 0.084, 14.46], [6.309, 9.857, 22.717], [2.319, 6.347, 24.322], [4.897, 6.239, 14.124], [0.997, 6.246, 20.69], [9.044, 4.646, 18.833], [10.154, 1.095, 23.221], [8.26, 5.474, 15.827], [7.56, 9.848, 24.306], [9.342, 8.53, 16.154], [1.064, 9.848, 22.74], [8.465, 2.619, 19.339], [10.156, 4.559, 21.057], [2.318, 2.846, 24.321], [8.328, 10.293, 18.411], [10.151, 4.595, 23.224], [7.533, 4.874, 20.184], [7.56, 6.348, 24.308], [2.318, 9.847, 24.322], [9.036, 9.846, 22.924], [5.079, 8.171, 21.134], [2.24, 1.716, 16.148], [6.311, 2.846, 22.718], [0.747, 2.858, 20.464], [2.153, 4.494, 20.721], [5.082, 1.184, 21.116], [7.559, 2.844, 24.307], [3.467, 8.097, 24.738], [4.898, 4.6, 23.202], [3.563, 6.698, 18.35], [6.416, 6.513, 20.603], [1.064, 2.841, 22.739], [3.782, 2.848, 22.922], [8.551, 1.615, 17.492], [3.805, 3.552, 19.984], [9.422, 4.918, 12.43], [4.897, 8.101, 23.2], [4.899, 1.099, 23.201], [8.426, 6.447, 17.69], [1.023, 8.098, 24.698], [8.706, 4.594, 24.739], [7.552, 8.344, 20.179], [10.152, 8.097, 23.223], [5.082, 4.663, 21.078], [10.473, 0.882, 20.858], [10.433, 8.118, 21.15], [1.023, 1.099, 24.698], [8.709, 1.094, 24.74], [8.492, 3.752, 17.019], [9.037, 6.347, 22.929], [3.466, 4.599, 24.736], [0.176, 9.078, 18.843], [6.831, 8.401, 17.354], [6.946, 1.175, 16.488], [1.996, 9.82, 20.394], [5.901, 2.082, 11.249], [1.916, 6.732, 17.178], [2.508, 1.944, 19.921], [0.359, 3.5, 18.608], [2.754, 0.015, 13.037], [10.279, 1.048, 16.698], [3.285, 0.576, 10.772], [7.154, 5.785, 12.413], [4.24, 4.163, 15.76], [10.459, 6.166, 19.021], [7.682, 3.517, 11.244], [9.577, 8.708, 13.758], [2.536, 7.368, 19.914], [1.682, 4.24, 16.577], [1.826, 9.558, 16.602], [4.756, 1.45, 17.008], [8.272, 6.73, 14.253]]}, "structure_after_r2SCAN": {"cell_angstrom": [10.5, 10.5, 30.0], "elements": "Si Si Si O O Si O Si O O O O O Si O Si O Si O O O Si O O Si O O O O O Si Si Si O Si Si O Si O O O O Si O Si O O O O O Si Si O O O Si Si O O O Si O O Si O O O O O O O O Hf O O O Hf O O O O O O O O O O O Hf Hf O O O O Hf O Hf Hf Hf Hf Hf O O O O Hf O Hf O Hf Hf O O O O Hf O O Hf O Hf Hf Hf O O Hf Hf O Hf Hf O O O O Hf O O O O O O O O O Ac O Ac Ac O O O Ac O O Ac O O O Ac O Ac O Ac O", "tags": "10000010011110101010001000001111110011000001101000111111111011110110100012221221221222211111122111212121121212221121112221122111221221211122122111111111111111111111", "positions_angstrom": [[3.394, 6.666, 13.432], [4.351, 6.326, 8.842], [2.448, 8.462, 7.993], [2.838, 4.144, 6.153], [7.627, 9.33, 5.295], [5.653, 1.527, 7.742], [5.187, 0.784, 9.1], [7.677, 0.293, 5.99], [6.146, 0.677, 6.423], [5.819, 5.069, 16.215], [6.402, 3.822, 14.098], [4.003, 6.117, 10.395], [4.131, 7.887, 12.634], [7.079, 5.138, 6.095], [8.516, 10.402, 12.122], [1.261, 4.443, 6.403], [2.192, 4.091, 10.359], [0.442, 7.311, 6.344], [4.91, 9.035, 10.422], [1.574, 8.473, 6.61], [0.241, 3.421, 5.602], [9.214, 2.897, 5.918], [2.97, 3.834, 18.023], [8.537, 1.519, 5.259], [8.112, 7.9, 5.925], [5.745, 7.101, 8.684], [7.882, 7.853, 7.546], [10.353, 6.924, 7.794], [10.026, 3.706, 10.081], [0.442, 0.119, 10.87], [9.895, 6.978, 9.366], [9.487, 0.806, 11.26], [5.079, 4.38, 14.951], [0.497, 6.049, 10.07], [7.291, 6.694, 8.535], [4.309, 4.074, 6.831], [6.752, 8.014, 12.097], [2.914, 8.337, 15.809], [3.362, 9.729, 8.341], [4.557, 2.524, 7.144], [8.149, 4.062, 5.534], [8.451, 0.153, 7.407], [8.473, 1.536, 8.276], [9.752, 8.38, 10.167], [4.072, 10.235, 9.71], [7.405, 5.312, 7.687], [1.554, 8.532, 9.341], [3.285, 7.091, 7.907], [7.002, 2.208, 8.346], [9.685, 7.836, 5.491], [5.381, 8.805, 12.002], [9.169, 3.61, 11.481], [8.344, 6.445, 9.717], [2.604, 5.632, 12.466], [9.785, 2.202, 12.075], [0.683, 9.021, 10.618], [0.822, -0.091, 15.763], [8.848, 1.151, 9.784], [5.244, -0.256, 12.723], [4.376, 4.826, 8.266], [3.334, 4.84, 11.228], [2.43, 7.425, 14.501], [4.548, 3.874, 11.636], [0.816, 4.52, 9.622], [0.984, 4.418, 8.022], [1.196, 8.467, 12.012], [3.75, 7.399, 16.81], [9.368, 2.627, 7.516], [3.874, 9.487, 15.223], [7.318, 6.586, 5.361], [1.026, 5.926, 5.765], [5.529, 4.662, 5.906], [8.739, 8.994, 19.825], [3.307, 5.589, 22.64], [5.794, 0.343, 24.399], [3.307, 9.089, 22.641], [6.348, 1.901, 20.297], [5.836, 5.59, 22.442], [0.589, 5.585, 22.463], [7.14, -0.037, 20.471], [5.793, 3.84, 24.396], [2.994, 0.335, 24.46], [5.002, 9.373, 18.366], [8.234, 7.337, 24.462], [0.548, 3.836, 24.419], [5.794, 7.346, 24.392], [8.563, 2.082, 22.647], [9.864, 5.074, 15.681], [5.537, 9.227, 20.236], [10.085, 6.775, 17.061], [5.065, 6.023, 18.623], [5.065, 2.005, 18.794], [0.439, -0.587, 14.277], [5.836, 9.096, 22.438], [1.846, 5.586, 24.042], [4.556, 5.734, 14.082], [0.531, 5.517, 20.39], [8.583, 3.955, 18.604], [9.681, 0.334, 22.942], [7.852, 4.841, 15.548], [7.087, 9.087, 24.027], [9.24, 8.008, 15.82], [0.59, 9.087, 22.461], [7.971, 1.945, 19.084], [9.685, 3.827, 20.786], [1.845, 2.085, 24.042], [8.011, 9.629, 18.114], [9.678, 3.834, 22.945], [7.069, 4.215, 19.921], [7.086, 5.587, 24.029], [1.845, 9.086, 24.043], [8.563, 9.085, 22.645], [4.605, 7.45, 20.855], [1.956, 1.088, 15.601], [5.838, 2.085, 22.439], [0.285, 2.108, 20.209], [1.69, 3.741, 20.424], [4.561, 0.425, 20.834], [7.086, 2.083, 24.028], [2.994, 7.336, 24.458], [4.425, 3.839, 22.923], [3.117, 5.885, 18.05], [5.98, 5.872, 20.308], [0.591, 2.08, 22.46], [3.309, 2.088, 22.643], [8.255, 0.963, 17.255], [3.324, 2.768, 19.695], [9.148, 4.907, 12.41], [4.424, 7.34, 22.921], [4.426, 0.339, 22.922], [8.057, 5.861, 17.369], [0.55, 7.338, 24.419], [8.232, 3.833, 24.46], [7.101, 7.633, 19.889], [9.679, 7.337, 22.944], [4.616, 3.814, 20.812], [10.002, 0.129, 20.597], [9.95, 7.324, 20.875], [0.55, 0.338, 24.419], [8.236, 0.333, 24.461], [8.196, 3.104, 16.757], [8.564, 5.586, 22.65], [2.993, 3.838, 24.457], [-0.231, 8.314, 18.598], [6.37, 7.738, 17.016], [6.744, 0.589, 16.131], [1.6, 9.089, 20.083], [5.91, 1.812, 11.618], [1.508, 5.979, 16.86], [2.01, 1.174, 19.648], [-0.151, 2.711, 18.379], [2.548, -0.277, 13.048], [10.082, 0.566, 16.539], [3.299, 0.557, 10.822], [6.748, 5.553, 12.245], [3.968, 3.263, 15.231], [10.096, 5.344, 18.677], [7.587, 3.361, 11.137], [9.168, 8.304, 13.472], [2.097, 6.574, 19.613], [1.052, 3.468, 16.331], [1.609, 9.092, 16.501], [4.51, 1.036, 16.568], [7.56, 6.41, 14.342]]}, "run_times": ["melt and quench of 2 cells with the learned potential PET-MAD, 64 runs (164 atoms): 2,915 to 5,634 s each on 4 vCPUs (AMD EPYC, Intel Xeon).", "r²SCAN relaxation, 128 runs (164 atoms): 361 to 2,056 s each on 16 vCPUs (AMD EPYC, Intel Xeon).", "HSE06 single point, 4 runs (164 atoms): 862 to 1,192 s each on 16 vCPUs (AMD EPYC)."]}